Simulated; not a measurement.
{"formula": "Rb5NaF6", "space_group": "C2/m", "property": "orbital make-up of the electronic states", "method": {"name": "r²SCAN, with Löwdin's projections of the states", "program": "our DFT code", "known_error": "In our tests on 61 crystals, our DFT code and VASP agreed within 0.05 eV on a centre and 1 point on a share nine times in ten, but another choice of orbitals often changes a share by 10 to 60% of itself, and typically moves a centre by 0.1 eV, or by 0.3 for an early metal's d and 0.7 for a metal's p."}, "notes": ["Our DFT code projects the states on free atoms' orbitals, made orthogonal by Löwdin's method, and our own script averages over energy, so counts and shares are approximate.", "A shell's centre is the mean energy of the middle 80% of its filled states, over all its element's atoms, and its marks are the means around their 10% and 90% points. Its count includes its share of the bonds, so a formally empty shell has one too.", "What a shell has below the lowest energy that is counted, as in the 2s bands of N, O and F, is left out, so its count can be short.", "Energies are from the valence-band top, and states are counted down to −12 eV, or −17 for Rb 4p. A shell may have gaps between its marks, so its centre is a mean and needn't be a level. Weight in a distant band can pull a mark far out, and the centre too.", "The shares of the highest filled and the lowest empty state are means over any states that are degenerate with them. Those within 0.3 eV can differ, since a flatter band nearby can outweigh that state.", "These states are calculated without spin–orbit coupling, which would split Rb 4p.", "The remaining notes are on the crystal's structure and ground state.", "The gap of a halide in r²SCAN is typically 25 to 35% too narrow, by our tests."], "caution": "Some of these results are doubtful; see the notes after them.", "structure": {"cell": {"a": 6.733, "b": 11.649, "c": 6.691, "beta": 109.65}, "sites": [["Rb", "2a", 0, 0, 0], ["Rb", "4g", 0, 0.3324, 0], ["Rb", "4h", 0, 0.1665, 0.5], ["Na", "2d", 0, 0.5, 0.5], ["F", "4i", 0.2767, 0, 0.7311], ["F", "8j", 0.2298, 0.3482, 0.7336]], "relaxed_in": "r²SCAN", "starting_structure": "a calculated one from the Alexandria database"}, "values": {"filled_shells": {"Rb 4p": {"electrons_per_atom": 6.0, "centre_eV": -7.39, "lower_mark_eV": -7.8, "upper_mark_eV": -7.0}, "F 2p": {"electrons_per_atom": 5.8, "centre_eV": -0.35, "lower_mark_eV": -0.7, "upper_mark_eV": -0.1}}, "shares_within_0.3_eV_of_the_valence_band_top_percent": {"F 2p": 96, "the rest": 4}, "shares_within_0.3_eV_of_the_conduction_band_bottom_percent": {"F 2p": 1, "the rest": 99}, "shares_of_the_highest_filled_state_percent": {"F 2p": 95, "the rest": 5}, "shares_of_the_lowest_empty_state_percent": {"the rest": 100}}, "ground_state": {"method": "r²SCAN", "program": "our DFT code", "energy_above_hull_meV_per_atom": 42, "magnetic_order": "none"}, "notes_on_the_results": {"notes": ["The highest energy at which Rb 4p holds most of the states is −6.96 eV, and the next band begins 6.00 eV above that.", "The rest of the states lies in shells that aren't named, such as most elements' outer s, or in no orbital, as between the atoms. At the conduction-band bottom it is so large that the named shells are a poor description. Most metals' empty p shells aren't projected on, so their neighbours' counts and shares take in part of that weight."]}, "run_times": {"this_property": ["Our DFT code, r²SCAN single point with density of states (12 atoms, 100 k-points, 900-point k-mesh for the density of states): 14 s on 16 vCPUs (AMD EPYC)."]}}